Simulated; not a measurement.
{"what": "One Ar atom of 25 eV hits Si₀.₅Ge₀.₅(100)-(2×1), with one H on each dimer atom, after adding 2.4 HCl per nm², along the normal, as an ion from a plasma would", "aimed_at": "a point 0.1 Å from the highest Si atom", "series": "Other records change one of the energy, the projectile, the angle, the aim and the surface.", "method": "Born–Oppenheimer dynamics on r²SCAN forces from plane-wave PAW DFT in VASP, at a cutoff of 400 eV, with the PAW files Si_GW, Ge_d, H_GW, Cl_h and Ar_GW, the Γ point, Gaussian smearing of 0.08 eV and no dipole correction. Our script moved the atoms by velocity Verlet, with a varying time step. The slab was relaxed in r²SCAN, to forces of 0.03 eV/Å, and starts at rest, with no thermal or zero-point motion. The Ar arrives as a neutral atom with 25 eV far from the surface, and stands for an ion that has been neutralised on its way in. The atoms at the slab's back are on weak springs, with friction and a mass of at least 16 daltons, so that they take up the shock as a deep solid would. Atoms over 6.3 Å to the side of the first contact have a weaker friction, which takes up what would have spread sideways, unless the projectile has touched them or they're off their sites. Spin-polarised states are tried as atoms come loose. They're also tried every 70 steps while a bond is broken. From 129 fs on, up to 32 more trials come every four steps while a recoil of B, C, N, O, S, Se, Mo or W that has been torn from its bonds has no moment, or has come back with a high spin (when a lower one is tried), and up to 20 of them every ten steps while a bond is broken and there's no spin. A torn recoil counts as loose. If a trial's state is lower, and the atom or group that gains the moment is loose, that gets the difference back as motion, having been pulled back by too high a state. Otherwise the difference is lost. Whatever comes clear of the slab is taken out of the cell, and its energy is corrected for the rest of its way by calculating it and the slab apart. The run ends 60 fs after the last atom had 1 eV or was on its way out, or at a limit of time or steps. It goes on for up to 510 fs after the hardest collision while a halogen, or a projectile heavier than He, is driven in and most of the energy is potential, since it may then rebound. This one reached its limit at 488 fs, and was continued while something was on its way out, for up to half as long again. If a bond has changed, an atom other than H is over 2 Å from its place, or the slab has gained or lost an atom, it's then relaxed with its back held, which is a sudden quench.", "surface": "The slab was cut from the bulk crystal, with 7 atomic layers and an H-capped back. The lowest 2 layers and their H are held. The alloy is one random arrangement, with each layer half Ge and every dimer Si–Ge, whereas Ge gathers at a real face. The modified layer is the lowest of 4,885 structures that a search on learned potentials tried, of which r²SCAN+rVV10 in our DFT code relaxed and ranked the best. It needn't be the form that a plasma leaves. For this impact it was repeated sideways, to 2 times the area. The cell is Ge₅₆Si₅₆Cl₆H₅₄, over 245 Å², and 12.4 Å thick. Here only 64 atoms count as its back, and the rest are free. Before the impact, as judged by distance, 6 of the cell's 6 Cl atoms are already bonded to the host (as 2 SiCl₃).", "known_errors": "This is one trajectory, and no yield or mean. The first collision changes smoothly with the aim and the energy, but what leaves and what damage stays can change wholly with a shift of a few tenths of an Å, as a real surface's vibrations would bring. The surface is undamaged, where one under a plasma is soon disordered. The electrons stay in their ground state, so an ion's neutralisation energy and any heating of the electrons are left out. Along the part of its path that lies no more than 1 Å outside the slab, Lindhard and Scharff's formula puts the projectile's loss to them at 0.3 eV (1% of its energy), which is only a rough guide for so slow an atom. The usual cells' sizes and frictions were tested with the learned potential NEP89 and a ZBL repulsion, on 780 impacts of Ar at 25 to 75 eV on 13 surfaces, against cells of about 800 to 1,500 atoms, which for the amorphous ones were wider but no deeper. The projectile's fate was the same in 97%, and the energy that it kept differed by a mean 0.4% of the impact's. Where either cell lost an atom off its top, both lost as many in about 70%. The counts of broken bonds differed by 28% of their mean. This sort of impact hasn't been checked against measurements.", "doubts": ["Some of these results are doubtful; see the notes after them."], "depths": "Depths count down from the host's top, which is the highest atom of its own elements in the slab at rest, outside any loose molecule, and are negative above that. Bonds are judged by distance.", "first_atoms_near_the_line_of_flight_in_r²SCAN": [{"atom": "Cl", "depth_Å": -0.99, "off_the_line_by_Å": 1.71, "bonded_to": "1 Si", "its_shortest_bond_Å": 2.05, "Bader_charge_e": -0.74}, {"atom": "Cl", "depth_Å": -1.09, "off_the_line_by_Å": 1.83, "bonded_to": "1 Si", "its_shortest_bond_Å": 2.05, "Bader_charge_e": -0.74}, {"atom": "Si", "depth_Å": 0.0, "off_the_line_by_Å": 0.1, "bonded_to": "1 Ge and 3 Cl", "its_shortest_bond_Å": 2.05, "Bader_charge_e": 2.15}, {"atom": "Ge", "depth_Å": 2.22, "off_the_line_by_Å": 0.85, "bonded_to": "1 Ge and 3 Si", "its_shortest_bond_Å": 2.36, "Bader_charge_e": -0.23}], "outcome_in_r²SCAN": "The Ar is reflected, and keeps 3.12 eV (12.5% of its energy). Knocked off the top: SiCl₂. Once relaxed, atoms of the slab that have moved by over 1 Å: 1 Cl and 1 H (the deepest began 1.0 Å beneath the host's top). The furthest move is 3.61 Å. Bonds between its remaining atoms that are broken: 1 Ge–Si. New ones: 1 Si–Cl (2.07 Å).", "the_trajectory_in_r²SCAN": {"fs": 493, "steps": 406, "the_projectile's_greatest_depth_Å": -1.34, "its_closest_approaches_Å": {"Cl": 2.06, "Si": 1.63}, "falls_to_a_lower_electronic_state": ["0.15 eV at 120 fs", "0.01 eV at 250 fs"], "what_came_clear": [{"what": "Ar", "through": "the top", "clear_after_fs": 114, "kinetic_energy_far_away_eV": 3.12, "degrees_from_the_normal": 25, "turned_by_degrees": 155, "cost_of_the_rest_of_its_way_when_taken_out_eV": 0.01}, {"what": "SiCl₂", "through": "the top", "clear_after_fs": 493, "from_depths_Å": [0.0, 0.0, -1.1], "kinetic_energy_far_away_eV": 0.38, "degrees_from_the_normal": 45, "cost_of_the_rest_of_its_way_when_taken_out_eV": 0.19, "kinetic_energy_of_spinning_and_vibrating_then_eV": 1.89}], "greatest_kinetic_energy_of_one_of_the_slab's_atoms_eV": {"Si": {"in_the_trajectory": 3.87, "from_a_head-on_collision_of_two_free_atoms": 24.24}, "Ge": {"in_the_trajectory": 3.68, "from_a_head-on_collision_of_two_free_atoms": 22.89}, "H": {"in_the_trajectory": 0.77, "from_a_head-on_collision_of_two_free_atoms": 2.4}, "Cl": {"in_the_trajectory": 5.03, "from_a_head-on_collision_of_two_free_atoms": 24.91}}, "where_the_energy_is_at_the_end_eV": {"the_motion_of_all_that_left": 5.38, "the_motion_of_all_that_stayed": 3.96, "potential_energy": 11.67, "taken_up_by_friction": 4.13, "lost_in_changes_of_electronic_state": 0.17, "lost_by_the_total's_error": -0.32}, "some_steps": {"columns": ["fs", "the projectile's depth, Å", "its kinetic energy, eV", "its nearest atom, Å", "the slab's kinetic energy, eV", "the potential energy, eV"], "rows": [[1.2, -4.31, 25.01, "Cl 3.70", 0.0, -0.01], [7.1, -3.66, 24.87, "Cl 3.16", 0.0, 0.14], [13.0, -3.02, 23.82, "Cl 2.66", 0.01, 1.17], [19.0, -2.39, 19.74, "Cl 2.25", 0.25, 5.02], [27.0, -1.72, 10.11, "Si 1.78", 3.45, 11.47], [31.8, -1.46, 4.38, "Si 1.63", 8.2, 12.46], [44.3, -1.36, 1.36, "Si 2.16", 12.5, 11.21], [66.0, -1.85, 2.27, "Si 2.47", 14.39, 8.39], [83.0, -2.4, 2.94, "Si 2.91", 10.77, 11.34], [100.3, -3.0, 3.11, "Si 3.59", 6.42, 15.5], [141.1, null, null, null, 6.95, 14.63], [465.9, null, null, null, 7.63, 10.58]]}}, "the_hardest_collision": {"about": "The step with the greatest force on the projectile, before anything had left. Its potential energy counts from the slab at rest and the projectile far away, and is a single point in each method on r²SCAN's structures. ", "fs": 31.8, "depth_Å": -1.46, "nearest_atom": "Si", "distance_Å": 1.63, "r²SCAN_force_eV_per_Å": 28.5, "the_projectile's_kinetic_energy_eV": 4.38, "potential_energy_eV": {"r²SCAN": 12.46, "r²SCAN+rVV10": 12.33, "PBEsol": 11.68, "RPBE": 12.88}, "the_methods'_spread": "1.20 eV, which is 5% of the impact's energy"}, "afterwards": {"about": "The slab was relaxed in r²SCAN to forces of 0.06 eV/Å, which can leave a few tenths of an eV of strain. The lasting energy is that of this slab, and of each atom or group that was taken out, relaxed and at rest, over the untouched slab's and the free projectile's. The other methods' are single points on r²SCAN's structures. One k-point couples the damage to its periodic images, so each method's value includes +0.08 eV, by which a shifted 2×2 mesh changes r²SCAN's on the same structures.", "lasting_energy_eV (negative is downhill)": {"r²SCAN": 3.56, "r²SCAN+rVV10": 3.82, "PBEsol": 3.29, "RPBE": 2.67}, "methods_on_its_sign": "they agree", "starting_places_with_no_like_atom_within_1_Å": "1 Si, 3 Cl and 1 H", "the_furthest_moves_of_over_1_Å": ["Cl from 1.06 1.34 0.99 to 3.58 3.76 0.10", "H from 3.45 2.37 -1.02 to 2.88 1.84 -1.90"]}, "starting_structure": {"about": "36 atoms at and beneath the first contact, relaxed in r²SCAN. All places are in Cartesian Å, with x and y from the aim, and z from the host's top. The line of flight crosses x = y = 0 at z = 0.00.", "cell": [[11.067, 11.067, 0.0], [-11.067, 11.067, 0.0], [0.0, 0.0, 26.4]], "r²SCAN_gap_on_these_k-points_eV": 1.6, "atoms": ["Cl -1.81 -0.29 1.09", "Cl 1.06 1.34 0.99", "Cl 0.92 -1.82 0.01", "Si -0.09 -0.03 0.00", "H -0.12 -5.16 -0.75", "H -0.12 5.91 -0.75", "H -2.65 2.70 -0.80", "H -2.58 -2.73 -0.85", "H 5.14 0.84 -0.87", "H -5.92 0.84 -0.87", "H 3.45 2.37 -1.02", "H 4.73 -4.56 -1.14", "H -4.25 -0.92 -1.41", "H 1.79 4.07 -1.42", "Ge -5.26 0.08 -2.02", "Ge 5.81 0.08 -2.02", "Si 2.70 3.09 -2.09", "Si -2.25 2.43 -2.21", "Ge -0.53 -4.85 -2.20", "Ge -0.53 6.22 -2.20", "Ge -0.57 0.63 -2.22", "Si -2.25 -3.09 -2.26", "H 3.46 -2.03 -2.38", "H 2.11 -3.24 -2.55", "Ge 4.27 -1.18 -3.36", "Ge 1.37 1.59 -3.38", "Ge -1.38 4.29 -3.40", "Si -1.39 -1.25 -3.51", "Si 1.29 -4.01 -3.50", "Ge -4.03 1.54 -3.50", "Ge 2.78 0.15 -4.76", "Si 0.04 -2.56 -4.86", "Ge 0.03 2.94 -4.88", "Si -2.75 0.09 -4.92", "Si -1.37 1.51 -6.25", "Ge 1.40 -1.21 -6.27"]}, "notes_on_the_results": {"doubts": ["The run reached its limit of steps at 488 fs, and was stopped at 493, so more might yet have happened."]}, "run_times": ["r²SCAN relaxation in VASP (172 atoms): 1,527 s on 32 vCPUs (AMD EPYC).", "single points of a free atom or molecule in VASP, in several spin states (r²SCAN), 2 runs (1 to 3 atoms): 32 to 77 s each on 16 vCPUs (AMD EPYC).", "a leg of a r²SCAN trajectory in VASP, 17 runs (173 atoms): 979 to 8,544 s each on 32 vCPUs (AMD EPYC, Intel Xeon).", "single points in VASP (r²SCAN, r²SCAN+rVV10, PBEsol, RPBE), 3 runs (169 to 173 atoms): 499 to 727 s each on 32 vCPUs (AMD EPYC, Intel Xeon).", "single points of a free atom or molecule in VASP, in several spin states (r²SCAN, r²SCAN+rVV10, PBEsol, RPBE), 2 runs (1 to 3 atoms): 54 to 67 s each on 16 vCPUs (AMD EPYC, Intel Xeon).", "r²SCAN relaxation in VASP, after an impact (169 atoms): 6,595 s on 32 vCPUs (Intel Xeon).", "r²SCAN relaxation in VASP, after an impact (3 atoms): 286 s on 4 vCPUs (AMD EPYC).", "single point in VASP (r²SCAN), 2 runs (169 to 172 atoms): 1,000 to 1,036 s each on 32 vCPUs (AMD EPYC, Intel Xeon).", "r²SCAN single point in VASP, with Bader's charges by critic2 (172 atoms): 504 s on 32 vCPUs (AMD EPYC)."]}